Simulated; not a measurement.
{"formula": "KCuHfS3", "space_group": "Cmcm", "property": "orbital make-up of the electronic states", "method": {"name": "r²SCAN, with Löwdin's projections of the states", "program": "our DFT code", "known_error": "In our tests on 61 crystals, our DFT code and VASP agreed within 0.05 eV on a centre and 1 point on a share nine times in ten, but another choice of orbitals often changes a share by 10 to 60% of itself, and typically moves a centre by 0.1 eV, or by 0.3 for an early metal's d and 0.7 for a metal's p."}, "notes": ["Our DFT code projects the states on free atoms' orbitals, made orthogonal by Löwdin's method, and our own script averages over energy, so counts and shares are approximate.", "A shell's centre is the mean energy of the middle 80% of its filled states, over all its element's atoms, and its marks are the means around their 10% and 90% points. Its count includes its share of the bonds, so a formally empty shell has one too.", "Energies are from the valence-band top, and states are counted down to −12 eV, or −17 for K 3p, Hf 5d and S 3p. A shell may have gaps between its marks, so its centre is a mean and needn't be a level. Weight in a distant band can pull a mark far out, and the centre too.", "The shares of the highest filled and the lowest empty state are means over any states that are degenerate with them. Those within 0.3 eV can differ, since a flatter band nearby can outweigh that state.", "The rest of the states lies in shells that aren't named, such as most elements' outer s, or in no orbital, as between the atoms. Most metals' empty p shells aren't projected on, so their neighbours' counts and shares take in part of that weight.", "These states are calculated without spin–orbit coupling, which would split Hf 5d.", "The remaining notes are on the crystal's structure and ground state.", "r²SCAN puts Cu's and Ag's filled d levels too high, so such a compound's gap is typically 0.6 to 1.1 eV too narrow, and can close."], "structure": {"cell": {"a": 3.724, "b": 14.103, "c": 9.748}, "sites": [["K", "4c", 0, 0.2556, 0.25], ["Cu", "4c", 0, 0.5358, 0.25], ["Hf", "4a", 0, 0, 0], ["S", "4c", 0, 0.9378, 0.25], ["S", "8f", 0, 0.3794, 0.5517]], "relaxed_in": "r²SCAN", "starting_structure": "a calculated one from the Materials Project"}, "values": {"filled_shells": {"K 3p": {"electrons_per_atom": 6.0, "centre_eV": -14.12, "lower_mark_eV": -14.4, "upper_mark_eV": -13.7}, "Cu 3d": {"electrons_per_atom": 9.7, "centre_eV": -2.44, "lower_mark_eV": -4.1, "upper_mark_eV": -0.9}, "Hf 5d": {"electrons_per_atom": 2.7, "centre_eV": null, "lower_mark_eV": null, "upper_mark_eV": -1.6}, "S 3p": {"electrons_per_atom": 4.8, "centre_eV": -3.45, "lower_mark_eV": -5.3, "upper_mark_eV": -1.1}}, "shares_within_0.3_eV_of_the_valence_band_top_percent": {"S 3p": 57, "Cu 3d": 38, "Hf 5d": 3, "the rest": 2}, "shares_within_0.3_eV_of_the_conduction_band_bottom_percent": {"Hf 5d": 73, "S 3p": 13, "Cu 3d": 2, "the rest": 12}, "shares_of_the_highest_filled_state_percent": {"S 3p": 63, "Cu 3d": 35, "the rest": 1}, "shares_of_the_lowest_empty_state_percent": {"Hf 5d": 70, "S 3p": 10, "Cu 3d": 4, "the rest": 16}}, "ground_state": {"method": "r²SCAN", "program": "our DFT code", "energy_above_hull_meV_per_atom": 0, "magnetic_order": "none"}, "notes_on_the_results": {"notes": ["Part of Hf 5d lies far down, among the s bands, which pull its lower mark down to −11.9 eV, and can pull its centre too, which comes out at −4.49 eV, so neither is given as a value.", "The highest energy at which K 3p holds most of the states is −13.78 eV, with no empty range between that and the next filled states."]}, "run_times": {"this_property": ["Our DFT code, r²SCAN single point with density of states (12 atoms, 192 k-points, 1,350-point k-mesh for the density of states): 31 s on 16 vCPUs (AMD EPYC)."]}}